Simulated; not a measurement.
{"formula": "CsCrMoF6", "space_group": "C2/c", "property": "effective masses", "method": {"name": "r²SCAN+U without spin–orbit coupling or phonons, as the bare bands' conductivity masses, averaged over each edge's carriers at 300 K", "program": "The DFT code and BoltzTraP2 26.3.1"}, "notes": ["A carrier's mass is the harmonic mean over directions.", "The distance to the next band is the least at one k-point, among the states within 0.1 eV of the edge.", "The moments are held in their order, which a real crystal may have lost at 300 K. Another order, even of nearly the same energy, can halve or double a heavy mass.", "Values are capped at 50 mₑ. A heavier mass is only rough, and the interpolation's noise can make it far too light.", "These masses can depend strongly on the U, and with the same U two codes differed by a quarter in one of our tests. Real carriers in such a crystal may hop as small polarons, which are left out.", "The remaining notes are on the crystal's structure and ground state.", "The gap in r²SCAN+U may be too narrow, but a U on Mo or W can also open a gap in a crystal that is really a metal.", "r²SCAN+U can choose the wrong magnetic order, or give one to a crystal that really has none.", "With a U, an order of the d orbitals can distort a crystal far more than it really does."], "caution": "Some of these results are doubtful; see the notes after them.", "values": {"electron_mass_mₑ": 27, "electron_masses_by_direction_mₑ": {"along a": 9.1, "along c": "over 50", "along b": "over 50"}, "electron_density_of_states_mass_mₑ": 17, "effective_density_of_conduction_states_at_300_K_per_cm3": 1.8e+21, "distance_to_the_next_conduction_band_of_its_spin_eV": 0.0, "hole_mass_mₑ": "over 50", "hole_masses_by_direction_mₑ": {"at 15° from [10−1]": "over 50", "at 27° from [101]": "over 50", "along b": "over 50"}, "hole_density_of_states_mass_mₑ": 32, "effective_density_of_valence_states_at_300_K_per_cm3": 4.5e+21, "distance_to_the_next_valence_band_of_its_spin_eV": 0.0}, "structure": {"cell": {"a": 5.807, "b": 9.481, "c": 12.949, "beta": 91.64}, "sites": [["Cs", "4a", 0, 0, 0], ["Cr", "4e", 0, 0.3184, 0.25], ["Mo", "4e", 0, 0.652, 0.25], ["F", "8f", 0.1286, 0.4786, 0.3357], ["F", "8f", 0.1574, 0.2044, 0.8443], ["F", "8f", 0.1878, 0.1696, 0.3255]], "relaxed_in": "r²SCAN+U (U = 1 eV on Cr and 2.7 eV on Mo)", "starting_structure": "a calculated one from the Alexandria database"}, "ground_state": {"method": "r²SCAN+U", "program": "dft", "energy_above_hull_meV_per_atom": 96, "magnetic_order": "antiferromagnetic"}, "notes_on_the_results": {"notes": ["Electrons: 9.14 mₑ along a, 810 along c and 1800 along b, with a harmonic mean of 27.0. Their density-of-states mass, with all bands and valleys, is 17.0 mₑ. Two bands of one spin meet at the edge, to within 5 meV.", "Holes: 910 mₑ at 15° from [10−1], 1800 at 27° from [101] and 4900 along b, with a harmonic mean of 1600. Their density-of-states mass, with all bands and valleys, is 31.9 mₑ. Two bands of one spin meet at the edge, to within 5 meV.", "The gap of these bands, 2.27 eV, is well under HSE06's, 3.92, but HSE06 can overstate the gaps of such compounds, so either may be the nearer.", "The magnetic cell is twice as large as the crystal's primitive cell. That folds the bands, so the next band can be the same one, brought from another wavevector.", "The interpolation failed our checks on a uniform k-mesh of 72 points, so these masses are from one of 560, with any finer points near the band edges.", "A check of the slopes at some points suggests that the interpolation makes the holes about 12% too heavy.", "The remaining notes are on the crystal's structure and ground state.", "The crystal's relaxation began in space group P-31c with 18 atoms in the primitive cell, and didn't keep that symmetry.", "The lowest calculated mixture of competing phases rests on the fitted energy of Mo, with which that metal's compounds are usually off by 0.1 eV for each of its atoms, and seldom by over 0.3. Alloys and other metal-rich compounds of Mo are left out in r²SCAN+U, and one of them might lower the mixture."], "on_the_method": {"known_error": "We have no test on magnets or on bands as narrow as its electrons' and holes', whose masses depend strongly on the functional and the U, and whose real carriers often hop as small polarons."}}, "run_times": {"this_property": ["r²SCAN+U single point with band energies, 15 runs (36 atoms, 60 k-points, spin-polarised): from 22 s (bands at 1 k-point) to 6.7 min (bands at 320 k-points) on 16 vCPUs, summing to 45 min.", "BoltzTraP2, band interpolation and Boltzmann transport, 3 runs (36 atoms, 10 bands): from 2 s (50 irreducible k-points) to 3 s (288 irreducible k-points) on 4 vCPUs (AMD EPYC), summing to 7 s.", "Together these used 12 vCPU-hours."]}}